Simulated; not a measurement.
{"material": "amorphous SiO₂/largely crystalline HfO₂ with an oxide layer of 75% Tc and 25% Te", "family": "dipole layers between amorphous silica and largely crystalline hafnia", "design": {"dopant": "Te", "codopant": "Tc", "share": 75}, "added_cations_1e14_per_cm2": {"Tc": 5.44, "Te": 1.81}, "method": "Learned potentials made this structure. NEP89 quenched the two films, and PET-MAD relaxed them, and then, with every mass set to 25 u, melted the middle of the stack at 5000 K, held it at 3200 K for 4.5 ps, cooled it to 1400 K in 9 ps and then to 100 K, and relaxed it. r²SCAN at 500 eV (PAW, Γ point, dipole correction) then relaxed it for up to 12 steps, towards 0.12 eV/Å. Atoms tagged 0 stayed where the potentials put them, and those tagged 2 moved as one body. The undoped stacks' and crystalline oxides' values were calculated beforehand in the DFT code, with the same PAW files. A threshold shift is the vacuum step of a blank, which is the same stack with a layer of HfO₂, less this stack's. In trials with Tc alone, no chain of bonds joined the silica to the hafnia in 8 of 11 cells. The shift of such a cell is that of two separate faces with the oxide between them, and not of a bonded gate stack.", "check_against_measurements": "This method missed its check: for six elements, differences between mean shifts were 0.32 V off, where 0.25 was allowed and predicting no change gives 0.44. That supports a large change's direction, and not its size. The other quantities are unchecked. No measured shift was compared for Tc. No measured shift was compared for Te.", "limits": "There is no silicon channel, gate metal or fixed charge, and the layer was put at the interface by hand. The potentials have no explicit long-range electrostatics. PET-MAD's energies favour large dipoles more than r²SCAN's do, so it probably exaggerates differences between layers. The slab's free faces can set its gap. The melt's height is fixed by an assumed volume for each oxide, which the added thickness mostly repeats.", "note": "This is one small glass. Its step scatters from glass to glass by 0.6 to 1.2 V, depending on the layer, so only the mean of many is a prediction. A state's shares are as the DFT code divides it among the atoms, and another division would give other shares.", "zero_of_the_shifts": "The blank only adds HfO₂ to HfO₂, which should shift nothing, yet its vacuum step lies 0.26 ± 0.05 V from that of the stack with no layer, for an unknown cause. So the zero of these shifts is unsure by about that much, and those from the blank were mostly more negative than the measured ones.", "left_out_of_the_mean_because": "the gap was under 0.2 eV", "r2SCAN": {"vacuum_step_hafnia_less_silica_eV": 0.23, "slab_gap_eV": 0.045, "highest_filled_state_shares": {"O": 0.96, "Si": 0.0, "Hf": 0.04, "Tc": 0.0, "Te": 0.0}, "lowest_empty_state_shares": {"O": 0.49, "Si": 0.02, "Hf": 0.0, "Tc": 0.49, "Te": 0.0}, "threshold_shift_V": -1.779, "largest_force_left_eV_per_angstrom": 0.958, "dopants": {"Tc": {"effective_coordination_number": 3.99, "oxygen_bond_angstrom": 1.724, "share_of_its_oxygens_on_Si": 0.16, "share_of_its_oxygens_on_Hf": 0.4}, "Te": {"effective_coordination_number": 3.45, "oxygen_bond_angstrom": 1.917, "share_of_its_oxygens_on_Si": 0.86, "share_of_its_oxygens_on_Hf": 0.14}}, "Si_O_Si_bridges": 43, "oxygens_on_one_Si": 11, "O_O_bonds": 0}, "structure_from_the_learned_potentials": {"cell_angstrom": [10.5, 10.5, 32.0], "elements": "O O Si O O O O O O O Si O O O Si Si O O Si Si O O Si Si O O Si O Si Si O Si Si Si Si Si O Si Si O Si O Si O O O O O Si O O O O O O Si O O O O O O O Si O O Si O O O O O Hf O O Hf O O O O O Hf Hf Hf O Hf O O O O Hf O O O Hf O O Hf Hf O O O O O O O Hf O O O Hf Hf Hf O O O O O O O O Hf O O O Hf Hf Hf O Hf O Hf O O Hf O O O O Hf Hf Hf O O O Tc O O Tc O O O O Te Tc Tc O Tc O O Tc O O O O O O O O O Te O O O O O O", "tags": "010111010010110100001001011111000111000000000101000011110111110111111000211212212211112222212211112211211212211121122121221121121222211211221221111111111111111111111111111111111", "positions_angstrom": [[8.918, 8.432, 8.519], [9.838, 8.493, 10.986], [9.775, 1.052, 7.286], [7.989, 10.22, 10.197], [7.019, 8.256, 13.781], [5.697, 0.244, 11.238], [4.837, 8.443, 8.117], [7.947, 4.389, 14.497], [6.283, 1.078, 8.733], [0.777, 1.049, 6.698], [7.262, 7.228, 12.49], [5.702, 6.305, 5.689], [0.851, 0.103, 10.958], [4.812, 6.641, 10.089], [7.134, 6.383, 6.561], [0.731, 9.081, 11.476], [3.78, 4.45, 5.434], [2.109, 9.531, 5.573], [1.842, 8.138, 6.415], [5.511, 2.351, 8.087], [0.845, 9.232, 13.144], [2.535, 3.349, 7.388], [4.111, 5.93, 6.085], [7.617, 3.852, 10.395], [6.579, 3.515, 7.865], [2.689, 8.23, 14.969], [0.519, 1.428, 10.075], [4.802, 3.905, 12.123], [7.184, 7.828, 15.359], [8.516, 8.707, 10.091], [4.159, 5.885, 7.709], [8.142, 3.76, 7.587], [2.794, 3.078, 8.957], [0.735, 3.875, 12.081], [3.642, 2.908, 12.55], [8.792, 4.833, 13.153], [8.94, 2.442, 6.986], [2.239, 0.499, 6.271], [9.228, 8.556, 6.929], [8.087, 7.658, 6.159], [5.133, 6.892, 8.552], [8.111, 5.044, 6.562], [3.501, 2.99, 6.123], [4.367, 2.756, 9.156], [4.866, 2.257, 6.613], [3.445, 5.856, 11.818], [2.849, 6.98, 5.766], [6.265, 4.716, 10.332], [3.508, 9.333, 8.447], [3.264, 0.193, 7.553], [6.653, 6.576, 8.103], [2.259, 8.384, 7.984], [7.44, 7.838, 10.977], [6.266, 6.482, 15.628], [0.742, 5.396, 11.428], [4.094, 0.122, 11.295], [0.204, 7.961, 6.471], [2.444, 4.219, 9.98], [7.378, 2.26, 10.654], [5.986, 6.242, 12.464], [4.14, 2.346, 14.054], [0.18, 2.661, 11.103], [8.663, 4.085, 9.098], [6.839, 0.824, 10.228], [3.577, 9.881, 9.964], [8.616, 6.43, 12.939], [5.086, 5.426, 11.34], [1.87, 1.803, 9.304], [8.346, 4.223, 11.76], [9.102, 10.183, 6.676], [2.8, 1.732, 5.341], [9.939, 0.973, 8.905], [10.426, 8.124, 26.233], [6.67, 7.447, 22.134], [8.977, 8.469, 21.502], [6.925, 2.877, 26.235], [0.196, 3.882, 17.648], [1.678, 4.17, 26.607], [3.426, 1.401, 24.845], [6.132, 2.483, 22.089], [10.424, 9.376, 24.649], [3.426, 2.875, 26.233], [7.038, 9.334, 22.47], [10.434, 9.484, 22.506], [9.678, 6.281, 17.876], [7.042, 9.112, 18.668], [8.676, 1.731, 26.659], [3.426, 6.652, 24.847], [6.927, 6.651, 24.847], [8.674, 9.42, 26.607], [8.676, 5.539, 25.134], [2.776, 5.319, 20.733], [10.427, 6.654, 24.843], [1.675, 1.729, 26.657], [3.535, 4.273, 22.397], [2.573, 2.994, 19.041], [8.788, 2.994, 22.629], [1.28, 6.728, 20.892], [3.426, 8.125, 26.234], [5.175, 1.729, 26.659], [1.714, 5.143, 22.976], [8.667, 10.449, 23.052], [10.425, 1.403, 24.846], [1.203, 7.966, 22.346], [0.47, 10.406, 20.671], [5.176, 6.979, 26.659], [6.495, 3.705, 19.132], [6.925, 9.375, 24.651], [10.425, 4.126, 24.653], [2.054, 0.444, 14.852], [7.113, 4.036, 22.594], [10.262, 4.254, 22.522], [6.927, 8.124, 26.234], [8.509, 2.786, 19.007], [6.41, 9.935, 20.511], [5.172, 4.17, 26.608], [8.672, 4.171, 26.609], [3.506, 2.295, 21.853], [6.926, 1.402, 24.847], [5.399, 10.492, 22.87], [8.678, 6.979, 26.659], [5.176, 0.289, 25.134], [8.598, 5.567, 22.997], [0.678, 7.916, 19.47], [3.425, 4.125, 24.649], [1.76, 1.379, 21.329], [8.135, 6.68, 21.08], [1.674, 0.29, 25.132], [5.203, 5.088, 23.007], [5.175, 5.54, 25.135], [5.175, 9.419, 26.607], [8.674, 0.29, 25.134], [6.925, 4.124, 24.651], [8.751, 7.238, 15.398], [5.231, 1.112, 21.163], [1.674, 9.42, 26.605], [0.792, 3.003, 21.364], [4.981, 9.567, 18.105], [3.426, 9.374, 24.65], [10.426, 2.875, 26.235], [0.12, 9.678, 18.828], [1.675, 5.54, 25.135], [1.674, 6.979, 26.659], [9.154, 2.048, 16.371], [7.418, 7.362, 19.306], [10.165, 7.061, 16.487], [10.253, 4.171, 13.363], [4.783, 4.26, 20.35], [3.552, 9.429, 19.052], [2.145, 3.446, 12.754], [1.887, 8.043, 11.165], [0.449, 1.24, 18.368], [6.998, 8.827, 16.571], [2.204, 6.172, 10.437], [2.433, 9.551, 13.997], [4.685, 1.309, 15.436], [2.475, 5.677, 18.328], [3.41, 4.458, 19.063], [3.469, 7.943, 19.849], [3.79, 1.607, 16.816], [9.795, 2.487, 17.857], [3.503, 1.583, 11.617], [7.348, 4.762, 20.646], [3.388, 0.247, 20.248], [3.597, 9.706, 12.579], [8.743, 9.99, 18.573], [1.446, 0.41, 22.982], [0.848, 6.171, 15.715], [4.798, 4.342, 17.927], [6.286, 1.729, 15.782], [6.421, 4.585, 15.619], [4.6, 10.159, 15.021], [5.857, 1.908, 19.376], [10.118, 5.695, 20.998], [0.208, 8.673, 16.838], [7.301, 4.338, 17.225], [2.231, 9.688, 17.997]]}, "structure_after_r2SCAN": {"cell_angstrom": [10.5, 10.5, 32.0], "elements": "O O Si O O O O O O O Si O O O Si Si O O Si Si O O Si Si O O Si O Si Si O Si Si Si Si Si O Si Si O Si O Si O O O O O Si O O O O O O Si O O O O O O O Si O O Si O O O O O Hf O O Hf O O O O O Hf Hf Hf O Hf O O O O Hf O O O Hf O O Hf Hf O O O O O O O Hf O O O Hf Hf Hf O O O O O O O O Hf O O O Hf Hf Hf O Hf O Hf O O Hf O O O O Hf Hf Hf O O O Tc O O Tc O O O O Te Tc Tc O Tc O O Tc O O O O O O O O O Te O O O O O O", "tags": "010111010010110100001001011111000111000000000101000011110111110111111000211212212211112222212211112211211212211121122121221121121222211211221221111111111111111111111111111111111", "positions_angstrom": [[8.918, 8.432, 8.519], [9.795, 8.55, 11.038], [9.775, 1.052, 7.286], [8.008, 10.252, 10.189], [7.086, 8.385, 13.562], [5.723, 0.264, 11.233], [4.837, 8.443, 8.117], [7.878, 4.57, 14.374], [6.283, 1.078, 8.733], [0.777, 1.049, 6.698], [7.279, 7.269, 12.373], [5.702, 6.305, 5.689], [0.826, 0.144, 11.006], [4.8, 6.663, 10.082], [7.134, 6.383, 6.561], [0.727, 9.098, 11.448], [3.78, 4.45, 5.434], [2.109, 9.531, 5.573], [1.842, 8.138, 6.415], [5.511, 2.351, 8.087], [0.988, 9.138, 13.129], [2.535, 3.349, 7.388], [4.111, 5.93, 6.085], [7.602, 3.882, 10.379], [6.579, 3.515, 7.865], [2.835, 8.424, 15.072], [0.505, 1.448, 10.08], [4.764, 3.936, 12.054], [7.219, 8.075, 15.163], [8.517, 8.736, 10.073], [4.159, 5.885, 7.709], [8.142, 3.76, 7.587], [2.794, 3.078, 8.957], [0.69, 3.924, 12.029], [3.606, 2.974, 12.549], [8.792, 4.927, 13.09], [8.94, 2.442, 6.986], [2.239, 0.499, 6.271], [9.228, 8.556, 6.929], [8.087, 7.658, 6.159], [5.133, 6.892, 8.552], [8.111, 5.044, 6.562], [3.501, 2.99, 6.123], [4.367, 2.756, 9.156], [4.866, 2.257, 6.613], [3.422, 5.912, 11.796], [2.849, 6.98, 5.766], [6.247, 4.736, 10.299], [3.508, 9.333, 8.447], [3.264, 0.193, 7.553], [6.653, 6.576, 8.103], [2.259, 8.384, 7.984], [7.41, 7.825, 10.842], [6.192, 6.833, 15.523], [0.726, 5.438, 11.358], [4.13, 0.132, 11.286], [0.204, 7.961, 6.471], [2.455, 4.23, 9.967], [7.374, 2.291, 10.655], [6.007, 6.268, 12.426], [4.032, 2.624, 14.139], [0.135, 2.705, 11.058], [8.663, 4.085, 9.098], [6.856, 0.849, 10.225], [3.586, 9.93, 9.947], [8.659, 6.519, 12.821], [5.078, 5.457, 11.32], [1.879, 1.805, 9.334], [8.359, 4.292, 11.704], [9.102, 10.183, 6.676], [2.8, 1.732, 5.341], [9.939, 0.973, 8.905], [10.889, 8.69, 25.709], [7.249, 7.978, 21.6], [9.474, 9.147, 20.816], [7.389, 3.442, 25.711], [0.211, 3.854, 16.509], [2.142, 4.736, 26.083], [3.889, 1.967, 24.322], [6.923, 3.08, 20.867], [10.887, 9.942, 24.125], [3.889, 3.441, 25.709], [7.534, 9.871, 21.959], [10.904, 10.094, 21.998], [10.283, 6.296, 17.592], [7.357, 9.658, 18.186], [9.139, 2.297, 26.136], [3.889, 7.218, 24.324], [7.39, 7.217, 24.323], [9.138, 9.986, 26.083], [9.139, 6.105, 24.611], [3.088, 5.665, 20.146], [10.89, 7.22, 24.32], [2.138, 2.295, 26.134], [3.922, 4.758, 21.887], [2.792, 3.276, 18.771], [9.236, 3.526, 22.122], [1.754, 7.213, 20.573], [3.889, 8.691, 25.711], [5.639, 2.295, 26.135], [2.184, 5.827, 22.437], [9.134, 11.008, 22.526], [10.888, 1.968, 24.323], [1.606, 8.544, 21.937], [0.963, 11.019, 20.131], [5.64, 7.545, 26.135], [6.883, 3.921, 18.85], [7.388, 9.941, 24.127], [10.888, 4.692, 24.129], [2.11, 0.556, 14.664], [7.576, 4.594, 22.03], [10.704, 4.77, 22.065], [7.39, 8.69, 25.71], [8.902, 3.038, 18.454], [6.722, 10.331, 20.047], [5.635, 4.736, 26.084], [9.136, 4.737, 26.085], [4.099, 2.763, 21.395], [7.389, 1.968, 24.324], [5.958, 11.149, 22.377], [9.141, 7.545, 26.136], [5.639, 0.855, 24.61], [9.018, 6.084, 22.473], [0.962, 8.27, 19.11], [3.889, 4.691, 24.126], [2.303, 1.921, 20.82], [8.679, 7.221, 20.491], [2.138, 0.856, 24.608], [5.631, 5.508, 22.43], [5.639, 6.106, 24.611], [5.638, 9.985, 26.084], [9.138, 0.856, 24.61], [7.389, 4.69, 24.128], [8.687, 7.297, 15.396], [5.704, 1.593, 20.593], [2.137, 9.986, 26.082], [1.463, 3.573, 21.113], [5.166, 9.515, 17.747], [3.889, 9.94, 24.126], [10.889, 3.441, 25.711], [0.25, 10.019, 18.553], [2.138, 6.106, 24.611], [2.138, 7.545, 26.136], [8.978, 1.905, 15.856], [8.09, 7.979, 18.688], [10.278, 7.249, 16.214], [10.235, 4.234, 13.315], [5.133, 4.708, 19.806], [3.799, 9.715, 18.745], [2.1, 3.484, 12.674], [1.859, 8.092, 11.001], [0.716, 1.356, 17.525], [7.156, 9.305, 16.147], [2.204, 6.179, 10.393], [2.536, 9.605, 13.948], [4.698, 1.474, 15.362], [2.891, 5.88, 17.619], [3.686, 4.73, 18.568], [3.632, 8.323, 19.696], [3.857, 1.535, 16.811], [9.914, 2.504, 17.119], [3.526, 1.552, 11.75], [7.779, 5.398, 20.113], [3.839, 0.631, 19.794], [3.644, 9.584, 12.496], [8.958, 10.717, 18.158], [1.95, 0.946, 22.456], [0.879, 6.614, 15.113], [5.04, 4.33, 17.459], [6.279, 1.933, 15.67], [6.403, 4.924, 15.534], [4.664, 10.376, 14.733], [6.104, 2.115, 18.665], [10.58, 6.179, 20.549], [0.189, 8.891, 16.592], [7.49, 4.802, 17.004], [2.428, 9.833, 17.76]]}, "run_times": ["melt and quench of 2 cells with the learned potential PET-MAD, 64 runs (177 atoms): 2,347 to 5,969 s each on 4 vCPUs (AMD EPYC, Intel Xeon).", "r²SCAN relaxation, 125 runs (177 atoms): 145 to 1,381 s each on 16 vCPUs (AMD EPYC, Intel Xeon).", "HSE06 single point, 3 runs (177 atoms): 746 to 1,164 s each on 16 vCPUs (AMD EPYC)."]}